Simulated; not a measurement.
{"formula": "Ba3ZnB5O10(PO4)", "space_group": "Pmn2_1", "property": "refractive index and optical absorption", "method": {"name": "r²SCAN by independent particles, moved to HSE06's gap, without excitons, local fields, phonons or spin–orbit coupling", "program": "dft", "known_error": "In our tests on 54 crystals with direct gaps over 1.2 eV, it missed the refractive index measured below the gap by 3% on average, while Abbe numbers were about a quarter too high, and absorption near the edge was often only half the measured."}, "notes": ["The onsets share the error of HSE06's gap. In our tests on 19 crystals other than halides to which it gave over 6 eV, HSE06 missed the measured gap, mostly an edge of absorption, by 0.65 eV on average, and was usually too narrow.", "The remaining notes are on the crystal's structure and ground state.", "The gap in r²SCAN is typically 20 to 30% too narrow, by our tests."], "values": {"refractive_index_at_long_wavelengths": 1.67, "electronic_permittivity": 2.8, "refractive_index_at_589_nm": 1.69, "refractive_index_at_589_nm_by_polarisation": {"along a": 1.7, "along b": 1.69, "along c": 1.67}, "birefringence_at_long_wavelengths": 0.023, "birefringence_at_589_nm": 0.024, "abbe_number": 72, "onset_of_direct_absorption_at_1_per_μm_eV": 7.21, "onset_above_band_gap_eV": 0.42, "onset_of_direct_absorption_at_10_per_μm_eV": 8.05, "direct_absorption_at_589_nm_per_μm": 0, "efficiency_of_an_ideal_solar_cell_0.5_μm_thick_by_direct_absorption_percent": 0.0}, "measured": ["Measured: size of the birefringence 0.033 (single crystal, at 1064 nm, minimum deviation)."], "structure": {"cell": {"a": 10.372, "b": 7.083, "c": 8.222}, "sites": [["Ba", "2a", 0, 0.0286, 0], ["Ba", "4b", 0.2305, 0.4357, 0.2133], ["Zn", "2a", 0, 0.2406, 0.6081], ["B", "2a", 0, 0.5927, 0.4352], ["B", "4b", 0.1224, 0.8989, 0.4503], ["B", "4b", 0.2377, 0.0523, 0.7006], ["P", "2a", 0, 0.5663, 0.9362], ["O", "2a", 0, 0.3895, 0.0456], ["O", "2a", 0, 0.4025, 0.4178], ["O", "2a", 0, 0.5208, 0.7536], ["O", "2a", 0, 0.9708, 0.5102], ["O", "4b", 0.1157, 0.689, 0.4334], ["O", "4b", 0.1231, 0.6812, 0.9762], ["O", "4b", 0.1538, 0.1898, 0.7386], ["O", "4b", 0.1538, 0.9878, 0.2929], ["O", "4b", 0.2276, 0.9303, 0.5688]], "relaxed_in": "r²SCAN", "starting_structure": "a calculated one from the Materials Project"}, "ground_state": {"method": "r²SCAN", "program": "dft", "energy_above_hull_meV_per_atom": 0, "magnetic_order": "none"}, "notes_on_the_results": {"notes": ["Every transition is moved up by 1.25 eV, which makes the least direct gap 6.82 eV, as in HSE06. The band gap in HSE06 is 6.79 eV, and without phonons nothing is absorbed between the two.", "The transition across r²SCAN's least direct gap, at Γ, is weak: its Kane energy 2|p|²/m is 0.02 eV, as a mean over polarisations (0.00 along a, 0.00 along b and 0.06 along c). That is summed over the 2 transitions within about 0.03 eV of the lowest. The first transition at that point whose mean Kane energy is 1 eV or more lies 1.30 eV higher.", "Direct absorption that is under 1 per μm, but can still matter in a thick piece, begins at the least direct gap of 6.82 eV.", "Some polarisation reaches 1 per μm at 6.99 eV, and at 7.40 eV all of them do, a spread of 0.41 eV. By axis, it is first reached at 6.99 eV along a, 7.40 eV along b and 7.27 eV along c.", "Up to 14 eV, the mean ε₂, smoothed, has a peak of 3.0 at 10.5 eV."]}, "run_times": {"this_property": ["HSE06 single point with band energies (48 atoms, 12 k-points, bands at 2 k-points): 53 s on 16 vCPUs (AMD EPYC).", "r²SCAN single point with independent-particle optics, 2 runs (48 atoms, 36 k-points): 38 s (1 k-point for the optics, 123 empty bands) and 11 min (173 empty bands) on 16 vCPUs (AMD EPYC).", "Together these used 3.4 vCPU-hours."]}}